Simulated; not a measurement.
{"formula": "Sr2NiMoO6", "space_group": "I4/m", "property": "vacancy", "of": {"defect": "Mo vacancy", "charge": 0}, "method": {"name": "r²SCAN+U (U = 2.4 eV on Ni and 2.7 eV on Mo) supercell, relaxed in a fixed cell", "program": "dft", "known_error": ""}, "notes": ["Only the neutral defect was calculated, though in a crystal with a gap a charged one may cost less.", "The remaining notes are on the crystal's structure and ground state.", "In our tests on oxides of divalent Mn or Ni, the gap in r²SCAN with a U was mostly too narrow, by up to 1.8 eV.", "r²SCAN+U can choose the wrong magnetic order, or give one to a crystal that really has none."], "structure": {"cell": {"a": 5.541, "c": 7.947}, "sites": [["Sr", "4d", 0, 0.5, 0.25], ["Ni", "2a", 0, 0, 0], ["Mo", "2b", 0, 0, 0.5], ["O", "4e", 0, 0, 0.2589], ["O", "8h", 0.2229, 0.2948, 0]], "relaxed_in": "r²SCAN+U (U = 2.4 eV on Ni and 2.7 eV on Mo)", "starting_structure": "a measured one from the Crystallography Open Database"}, "values": {"formation_energy_with_its_atom_put_in_its_element_eV": null, "element_as": null, "change_of_net_moment_muB": null}, "ground_state": {"method": "r²SCAN+U", "program": "dft", "energy_above_hull_meV_per_atom": 0, "magnetic_order": "antiferromagnetic"}, "notes_on_the_results": {"notes": ["Its energy isn't settled. Of the 35 atoms over 5.5 Å away, it moves 8 by more than the 0.5 Å that is allowed. The largest such move is O's 0.58 Å, so the supercell may be too small for it, or the crystal unstable. It changes how the orbitals are filled over 5.5 Å away, so the supercell has left the crystal's state. In a supercell of 80 atoms that repeats every 11.1 Å, the calculation gave 12.47 eV for the vacancy, against Mo's fitted energy. Relaxed again without the vacancy, the supercell stays 0.07 eV above the undistorted crystal, so the vacancy is set against the undistorted one, with only 0.05 eV taken off for that. A lone vacancy's energy in this crystal may be very different, so nothing here counts as a value. A learned potential (PET-OMat) gave DFT its first guess. Five further starting structures for DFT had a new bond or two between the vacancy's anions, or one anion moved into the empty site. Those gave no clearly lower form."]}, "run_times": {"this_property": ["The learned potential PET-OMat, relaxations of a supercell with a vacancy (79 atoms, 1 defect position): 2.5 min on 16 vCPUs (AMD EPYC).", "r²SCAN+U relaxation in a fixed cell, 23 runs (2×2×2 k-mesh, spin-polarised): from 84 s (80 atoms, 6 steps) to 5.6 min (79 atoms, 22 steps) on 16 vCPUs (AMD EPYC), summing to 77 min.", "r²SCAN+U single point, 4 runs (spin-polarised): from 8 s (20 atoms, 32 k-points) to 92 s (79 atoms, 16 k-points) on 16 vCPUs (AMD EPYC), summing to 3.3 min.", "Together these used 22 vCPU-hours.", "Its runs, timed or not, include those on the perfect crystal, but not any shared ones behind its element's energy."]}}